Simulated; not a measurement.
{"formula": "Pd8ZnIn2", "space_group": "C2/m", "property": "Bader charges", "method": {"name": "r²SCAN, with Bader's analysis of the density", "program": "our DFT code", "known_error": "In our tests on over 100 crystals, our DFT code's and VASP's mean charges of an element differed by 0.01 e in the median, and by about 0.3 e at most, in perchlorates, where our DFT code's match a calculation with all the electrons."}, "notes": ["Sites are numbered by element in the order of the structure's list, and are given only where an element's atoms differ by 0.05 e or more.", "A Bader charge is not an oxidation state: in a salt it's usually smaller, and in an alloy it also counts how the atoms share the space.", "Our own script averages the atoms' charges, and gives any maximum of the density on a bond between two like atoms of a non-metal or metalloid to those atoms.", "Electrons between the atoms, as in an electride, count as an atom's unless the density has a maximum there."], "values": {"mean_charges_e": {"Pd": -0.26, "Zn": 0.54, "In": 0.79}, "charges_of_unlike_sites_e": {"Pd1": -0.27, "Pd2": -0.29, "Pd3": -0.29, "Pd4": -0.2}, "mean_basin_volumes_Å3": {"Pd": 16.4, "Zn": 11.7, "In": 14.8}}, "structure": {"cell": {"a": 14.017, "b": 4.119, "c": 6.224, "beta": 106.62}, "sites": [["Pd", "4i", 0.0926, 0, 0.4475], ["Pd", "4i", 0.1715, 0, 0.9116], ["Pd", "4i", 0.3575, 0, 0.8111], ["Pd", "4i", 0.4627, 0, 0.2684], ["Zn", "2a", 0, 0, 0], ["In", "4i", 0.281, 0, 0.3417]], "relaxed_in": "r²SCAN", "starting_structure": "a calculated one from the Alexandria database"}, "ground_state": {"method": "r²SCAN", "program": "our DFT code", "energy_above_hull_meV_per_atom": 65, "magnetic_order": "none"}, "run_times": {"this_property": ["Our DFT code, r²SCAN single point with Bader charges (11 atoms, 576 k-points): 30 s on 16 vCPUs (Intel Xeon)."]}}